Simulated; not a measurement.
{"formula": "C16H13NO3S", "space_group": "P-1", "property": "spin–orbit splittings at the band edges", "method": {"name": "r²SCAN with spin–orbit coupling", "program": "dft", "known_error": "In our tests on 11 semiconductors with no atom heavier than tellurium, r²SCAN's split-off energies were typically 5% under the measured ones (in Carrier and Wei, arXiv:cond-mat/0403409), while its gaps are usually too narrow, and its spin splittings have had only one test against measurement (Sakano et al., arXiv:1205.3005)."}, "notes": ["The bands, and so the gap, were made self-consistent with spin–orbit coupling, with no atom moved.", "The crystal has an inversion, which with time reversal keeps every level twofold, so no band's spins are split.", "Coordinates of k are in the reciprocal axes of the conventional cell.", "The remaining notes are on the crystal's structure and ground state.", "In a crystal of molecules, the gap in r²SCAN+rVV10 was typically 35 to 45% narrower than by G₀W₀ in our tests."], "values": {"r²SCAN_gap_without_the_coupling_eV": 3.26, "r²SCAN_gap_with_the_coupling_eV": 3.26, "valence_top_at": "zone-boundary point k = (0.5, 0, 0.5)", "conduction_bottom_at": "near k = (0.33, 0.08, −0.42)", "valence_spin_splitting_meV": 0, "valence_spin_splitting_coefficient_α_eV_Å": 0, "conduction_spin_splitting_meV": 0, "conduction_spin_splitting_coefficient_α_eV_Å": 0}, "structure": {"cell": {"a": 8.799, "b": 9.172, "c": 9.241, "alpha": 67.02, "beta": 78.45, "gamma": 73.86}, "sites": [["C", "2i", 0.0433, 0.4392, 0.2014], ["C", "2i", 0.0445, 0.6692, 0.2837], ["C", "2i", 0.1038, 0.2834, 0.1999], ["C", "2i", 0.1179, 0.5049, 0.2739], ["C", "2i", 0.187, 0.9676, 0.6604], ["C", "2i", 0.2179, 0.9197, 0.8181], ["C", "2i", 0.2236, 0.8552, 0.5882], ["C", "2i", 0.2418, 0.1919, 0.2721], ["C", "2i", 0.2601, 0.4135, 0.3387], ["C", "2i", 0.2786, 0.7596, 0.9021], ["C", "2i", 0.288, 0.6887, 0.669], ["C", "2i", 0.3118, 0.6414, 0.831], ["C", "2i", 0.3223, 0.2561, 0.34], ["C", "2i", 0.367, 0.4743, 0.914], ["C", "2i", 0.3733, 0.4271, 0.6761], ["C", "2i", 0.3977, 0.3666, 0.8371], ["H", "2i", 0.0444, 0.7643, 0.1665], ["H", "2i", 0.0648, 0.4889, 0.853], ["H", "2i", 0.0795, 0.3255, 0.6655], ["H", "2i", 0.0448, 0.232, 0.1452], ["H", "2i", 0.1084, 0.6965, 0.3562], ["H", "2i", 0.1332, 0.0923, 0.5957], ["H", "2i", 0.1933, 1.0096, 0.8733], ["H", "2i", 0.3013, 0.7223, 0.0239], ["H", "2i", 0.32, 0.4672, 0.3902], ["H", "2i", 0.3832, 0.4338, 0.038], ["H", "2i", 0.4001, 0.3422, 0.6145], ["H", "2i", 0.4297, 0.1829, 0.3949], ["H", "2i", 0.44, 0.2373, 0.8966], ["O", "2i", 0.1873, 0.9, 0.4343], ["O", "2i", 0.2657, 0.9676, 0.1561], ["O", "2i", 0.4652, 0.9277, 0.3335], ["N", "2i", 0.3198, 0.5814, 0.5936], ["S", "2i", 0.3066, 0.9884, 0.288]], "relaxed_in": "r²SCAN+rVV10", "starting_structure": "a measured one from the Crystallography Open Database"}, "ground_state": {"method": "r²SCAN+rVV10", "program": "dft", "energy_above_hull_meV_per_atom": 230, "magnetic_order": "none"}, "notes_on_the_results": {"notes": ["Without the coupling, neither edge is a threefold level that lies clear of the other bands, so no split-off energy is given."]}, "run_times": {"this_property": ["r²SCAN single point, 2 runs (68 atoms): 13 s (18 k-points) and 39 s (64 k-points) on 16 vCPUs (Intel Xeon).", "r²SCAN single point with band energies, 3 runs (68 atoms, 18 k-points): from 24 s (bands at 25 k-points) to 63 s (bands at 96 k-points) on 16 vCPUs (Intel Xeon), summing to 2.5 min.", "r²SCAN+SOC single point with band energies (68 atoms, 18 k-points, with a search for the band edges over many further k-points): 89 s on 16 vCPUs (Intel Xeon).", "Together these used 77 vCPU-minutes."]}}